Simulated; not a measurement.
{"formula": "Au2ZnAl", "space_group": "C2/m", "property": "Bader charges", "method": {"name": "r²SCAN, with Bader's analysis of the density", "program": "our DFT code", "known_error": "In our tests on over 100 crystals, our DFT code's and VASP's mean charges of an element differed by 0.01 e in the median, and by about 0.3 e at most, in perchlorates, where our DFT code's match a calculation with all the electrons."}, "notes": ["A Bader charge is not an oxidation state: in a salt it's usually smaller, and in an alloy it also counts how the atoms share the space.", "Our own script averages the atoms' charges, and gives any maximum of the density on a bond between two like atoms of a non-metal or metalloid to those atoms.", "Electrons between the atoms, as in an electride, count as an atom's unless the density has a maximum there.", "The values leave out spin–orbit coupling."], "caution": "The crystal's structure or ground state is in some doubt; see the notes after the results.", "values": {"mean_charges_e": {"Au": -1.2, "Zn": 0.59, "Al": 1.82}, "mean_basin_volumes_Å3": {"Au": 22.3, "Zn": 11.5, "Al": 7.1}}, "structure": {"cell": {"a": 9.149, "b": 6.087, "c": 4.552, "beta": 93.65}, "sites": [["Au", "8j", 0.1391, 0.2439, 0.2288], ["Zn", "4i", 0.3948, 0, 0.2733], ["Al", "4i", 0.116, 0, 0.7305]], "relaxed_in": "r²SCAN", "starting_structure": "a calculated one from the Alexandria database"}, "ground_state": {"method": "r²SCAN", "program": "our DFT code", "energy_above_hull_meV_per_atom": 60, "magnetic_order": "none"}, "notes_on_the_results": {"notes": ["The remaining notes are on the crystal's structure and ground state.", "Another structure of this formula, one from Alexandria in space group P4mm, lies 49 meV per atom below the crystal."]}, "run_times": {"this_property": ["Our DFT code, r²SCAN single point with Bader charges (8 atoms, 720 k-points): 21 s on 16 vCPUs (Intel Xeon)."]}}